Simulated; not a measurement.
{"formula": "Fe2CoGa", "space_group": "F-43m", "property": "a calculation that gave no result", "of": "relaxed structure and ground state", "method": {"name": "r²SCAN-L", "program": "VASP 6.6.1", "in_general": "The crystal is relaxed with density functional theory in VASP, a plane-wave PAW code, using r²SCAN-L, a meta-GGA functional that takes the density's Laplacian in place of the orbitals' kinetic energy, with spin. DFT starts from a learned potential's guess (PET-MAD or PET-OMat) where that lies near the starting structure, and from the starting structure too where the guess goes far. A few collinear magnetic orders are tried wherever a moment survives, and the relaxation keeps the starting symmetry unless such an order lowers it. All this is at 0 K, for perfectly ordered crystals, without zero-point energy, spin–orbit coupling, a Hubbard U or long-range dispersion forces. VASP gives the energies, forces and stresses, and our own optimiser moves the atoms and the cell, with the stress corrected for the finite cutoff. With moments it converges badly in VASP at these settings. In our tests on 16 small magnets a tenth of its runs failed, and only four crystals had a result after four or more hours on 16 CPUs. Four elements that it doesn't take here converged in it to energies that seem too low by over 0.1 eV per atom, and a compound could do the same."}, "notes": ["Its times may leave out other runs that it had begun."], "structure": {"relaxed_in": null, "starting_structure": "a calculated one from the Materials Project", "before_relaxation": {"space_group": "F-43m", "cell": {"a": 5.711}, "sites": [["Fe", "4a", 0, 0, 0], ["Fe", "4c", 0.25, 0.25, 0.25], ["Co", "4b", 0.5, 0.5, 0.5], ["Ga", "4d", 0.75, 0.75, 0.75]]}}, "notes_on_the_results": {"notes": ["The electrons did not reach self-consistency."]}, "run_times": {"this_calculation": ["The learned potential PET-OMat, first guess at the structure, which DFT may not use (4 atoms): 11 s on 4 vCPUs (AMD EPYC).", "VASP, r²SCAN-L single point, 11 runs (light settings): from 75 s (4 atoms, 8×8×8 k-mesh) to 48 min (4 atoms, 8×8×8 k-mesh, spin-polarised) on 4 vCPUs (AMD EPYC), summing to 3.3 h.", "VASP, r²SCAN-L single point, 3 runs (spin-polarised): from 18 min (8 atoms, 500 k-points) to 72 min (16 atoms, 128 k-points, light settings) on 16 vCPUs, summing to 2.7 h.", "The learned potential PET-OMat, finite-difference Hessian to precondition DFT's relaxation, 6 runs: from 8 s to 11 s (both of those: 4 atoms) on 4 vCPUs, summing to 56 s.", "VASP, r²SCAN-L relaxation, 4 runs (spin-polarised): from 32 min (4 atoms, 432 k-points, 3 steps) to 2.4 h (8 atoms, 500 k-points, 9 steps) on 16 vCPUs (AMD EPYC), summing to 5.8 h.", "VASP, r²SCAN-L single point, with its SCF unconverged, 4 runs (spin-polarised, light settings): from 44 min (4 atoms, 432 k-points) to 2.8 h (8 atoms, 256 k-points) on 4 vCPUs (AMD EPYC), summing to 7.0 h.", "VASP, r²SCAN-L single point, with its SCF unconverged, 2 runs (8 atoms, 500 k-points, spin-polarised): 70 to 94 min each on 16 vCPUs (AMD EPYC).", "VASP, check of an input that wasn't run, unfinished, 2 runs: 2 s each on 4 vCPUs (AMD EPYC).", "VASP, check of an input that wasn't run, unfinished, 3 runs: 2 to 4 s each on 16 vCPUs (AMD EPYC), summing to 8 s.", "VASP, check of an input that wasn't run, unfinished: 3 s on 32 vCPUs (AMD EPYC).", "VASP, r²SCAN-L relaxation, with its SCF unconverged, 4 runs (4 atoms, 13×13×13 k-mesh, spin-polarised): 45 to 50 min each on 16 vCPUs (AMD EPYC), summing to 3.1 h.", "VASP, r²SCAN-L relaxation, with its SCF unconverged, 2 runs (16 atoms, 108 k-points, spin-polarised): 4.4 to 9.9 h each on 32 vCPUs (AMD EPYC).", "Together these used 727 vCPU-hours."]}}